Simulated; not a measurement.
{"formula": "Rb4BeAs2", "space_group": "R-3m", "property": "spin–orbit splittings at the band edges", "method": {"name": "r²SCAN with spin–orbit coupling", "program": "dft", "known_error": "In our tests on 11 semiconductors with no atom heavier than tellurium, r²SCAN's split-off energies were typically 5% under the measured ones (in Carrier and Wei, arXiv:cond-mat/0403409), while its gaps are usually too narrow, and its spin splittings have had only one test against measurement (Sakano et al., arXiv:1205.3005)."}, "notes": ["The bands, and so the gap, were made self-consistent with spin–orbit coupling, with no atom moved.", "The crystal has an inversion, which with time reversal keeps every level twofold, so no band's spins are split.", "Coordinates of k are in the reciprocal axes of the conventional cell.", "The remaining notes are on the crystal's structure and ground state.", "The gap in r²SCAN+rVV10 is typically 20 to 30% too narrow, by our tests."], "structure": {"cell": {"a": 5.874, "c": 26.46}, "sites": [["Rb", "6c", 0, 0, 0.2084], ["Rb", "6c", 0, 0, 0.3714], ["Be", "3a", 0, 0, 0], ["As", "6c", 0, 0, 0.0782]], "relaxed_in": "r²SCAN+rVV10", "starting_structure": "a calculated one, made by putting other elements into a structure from the Materials Project or the Crystallography Open Database and relaxing it with the learned potential PET-OMat"}, "values": {"r²SCAN_gap_without_the_coupling_eV": 1.19, "r²SCAN_gap_with_the_coupling_eV": 1.19, "valence_top_at": "zone-boundary point k = (0.5, 0, 0.5)", "conduction_bottom_at": "Γ", "valence_spin_splitting_meV": 0, "valence_spin_splitting_coefficient_α_eV_Å": 0, "conduction_spin_splitting_meV": 0, "conduction_spin_splitting_coefficient_α_eV_Å": 0}, "ground_state": {"method": "r²SCAN+rVV10", "program": "dft", "energy_above_hull_meV_per_atom": 0, "magnetic_order": "none"}, "notes_on_the_results": {"notes": ["Without the coupling, neither edge is a threefold level that lies clear of the other bands, so no split-off energy is given."]}, "run_times": {"this_property": ["r²SCAN single point, 2 runs (7 atoms): 5 s (32 k-points) and 8 s (196 k-points) on 4 vCPUs (AMD EPYC).", "r²SCAN single point with band energies, 2 runs (7 atoms, 32 k-points): 6 s (bands at 19 k-points) and 8 s (bands at 40 k-points) on 4 vCPUs (AMD EPYC).", "r²SCAN+SOC single point with band energies (7 atoms, 32 k-points, with a search for the band edges over many further k-points): 6 s on 16 vCPUs (AMD EPYC).", "Together these used 3.4 vCPU-minutes."]}}